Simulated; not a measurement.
{"formula": "CaTiF5", "space_group": "C2/c", "property": "phonon spectrum", "method": {"name": "harmonic phonons by finite displacements in r²SCAN+U", "program": "The DFT code for the forces and phonopy 4.13 for the interpolation, with our own scripts for the force constants and sums", "known_error": "In our tests of r²SCAN on magnetic insulators, mostly with a U, the highest optical frequency at Γ, without any longitudinal shift, was typically 1% from the measured one and at worst 35% (17 crystals), and the entropy, which lacks the spins' part, up to 22% too low (4)."}, "notes": ["The force constants are from frozen waves at 6 distinct wavevectors, on a superlattice that is at least 11 Å across.", "The LO–TO splitting is from Born charges and ε∞ found by perturbation theory with PBEsol+U, on the crystal as relaxed in PBEsol+U, with a U of 4 eV on Ti, so the longitudinal modes and the highest frequency are less sure than the rest.", "The optical frequencies at Γ are without the shift of the longitudinal modes.", "The sums over the modes are given whether or not the crystal survives to each temperature, and leave out anharmonicity, thermal expansion and the spins' part.", "An instability between the calculated wavevectors could be missed, as could a weak one to a uniform strain.", "The Debye temperature is that of a Debye spectrum with the same mean frequency, and can lie far from the usual one, which rests on the sound waves.", "The dispersion's lines are in the reciprocal axes of the conventional cell, and run from Γ up to the wave that doubles the primitive cell. A point with * is interpolated, which is least sure for the lowest branches, and can make a real mode imaginary. At ζ = 0 the longitudinal modes have their shift for that direction.", "Wavevectors q are in the reciprocal axes of the conventional cell.", "The remaining notes are on the crystal's structure and ground state.", "In our tests on five chlorides and bromides, the gap in r²SCAN with a U was up to 1.5 eV too narrow. We have tested no fluoride, whose gap may be several eV too narrow.", "r²SCAN+U can choose the wrong magnetic order, or give one to a crystal that really has none.", "A U can give moments to a compound with one d electron that really has none, as it does the metal SrVO₃, and VO₂, whose ions really pair."], "caution": "The crystal's structure or ground state is in some doubt; see the notes after the results.", "values": {"has_imaginary_modes": false, "highest_frequency_cm-1": 699, "optical_frequencies_at_gamma_cm-1": [45, 48, 72, 103, 115, 126, 145, 154, 163, 163, 187, 189, 203, 204, 210, 214, 216, 222, 231, 236, 248, 249, 275, 278, 300, 302, 304, 321, 438, 439, 440, 444, 453, 481, 503, 544, 573, 580, 597], "highest_longitudinal_frequency_at_gamma_cm-1": 699, "frequencies_at_zone_boundary_cm-1": {"q = (1/2, 1/2, 0)": [26, 76, 78, 83, 99, 107, 110, 118, 141, 141, 145, 157, 160, 165, 177, 183, 188, 196, 211, 214, 232, 235, 242, 243, 247, 277, 283, 315, 322, 323, 331, 407, 432, 433, 481, 497, 498, 506, 544, 583, 595, 643], "q = (1, 0, 0)": [50, 51, 51, 78, 82, 98, 107, 117, 121, 138, 147, 166, 172, 184, 189, 192, 194, 204, 209, 212, 212, 222, 234, 244, 252, 276, 281, 300, 310, 310, 364, 439, 441, 442, 461, 482, 488, 503, 576, 578, 592, 596], "q = (0, 0, 1/2)": [59, 59, 74, 74, 77, 77, 100, 100, 122, 122, 157, 157, 169, 169, 197, 197, 207, 207, 214, 214, 234, 234, 256, 256, 271, 271, 287, 287, 297, 297, 387, 387, 443, 443, 447, 447, 504, 504, 583, 583, 614, 614], "q = (1/2, 1/2, 1/2)": [64, 82, 82, 93, 95, 102, 111, 120, 126, 131, 143, 149, 169, 172, 183, 183, 210, 211, 218, 223, 225, 228, 242, 243, 253, 255, 290, 301, 316, 323, 372, 372, 411, 425, 478, 494, 506, 513, 574, 595, 600, 609], "q = (1, 0, 1/2)": [76, 76, 91, 91, 93, 93, 115, 115, 147, 147, 154, 154, 168, 168, 173, 173, 194, 194, 201, 201, 216, 216, 250, 250, 263, 263, 289, 289, 333, 333, 382, 382, 446, 446, 459, 459, 498, 498, 571, 571, 616, 616]}, "dispersion_cm-1": {"(ζ, 0, 0)": {"ζ = 0": [0, 0, 0, 45, 48, 72, 103, 115, 127, 145, 154, 163, 163, 187, 189, 203, 204, 212, 214, 216, 231, 236, 248, 249, 260, 275, 278, 300, 302, 304, 336, 439, 439, 440, 444, 453, 481, 503, 573, 580, 597, 699], "ζ = 1/2*": [35, 37, 42, 76, 77, 90, 100, 124, 131, 134, 139, 152, 160, 185, 191, 193, 204, 207, 211, 211, 215, 232, 241, 243, 269, 282, 298, 304, 305, 307, 328, 438, 439, 444, 456, 457, 503, 504, 549, 569, 598, 670], "ζ = 1": [50, 51, 51, 78, 82, 98, 107, 117, 121, 138, 147, 166, 172, 184, 189, 192, 194, 204, 209, 212, 212, 222, 234, 244, 252, 276, 281, 300, 310, 310, 364, 439, 441, 442, 461, 482, 488, 503, 576, 578, 592, 596]}, "(0, ζ, 0)": {"ζ = 0": [0, 0, 0, 45, 48, 72, 103, 118, 126, 145, 162, 163, 185, 187, 189, 203, 204, 210, 214, 216, 222, 236, 238, 248, 249, 275, 298, 300, 304, 310, 321, 438, 440, 442, 444, 481, 503, 544, 563, 573, 597, 600], "ζ = 1/2*": [48, 64, 80, 81, 92, 106, 122, 124, 133, 138, 147, 154, 160, 166, 186, 187, 203, 210, 211, 221, 230, 236, 237, 239, 246, 247, 250, 314, 325, 328, 350, 406, 429, 438, 479, 481, 505, 551, 562, 580, 591, 594], "ζ = 1": [50, 51, 51, 78, 82, 98, 107, 117, 121, 138, 147, 166, 172, 184, 189, 192, 194, 204, 209, 212, 212, 222, 234, 244, 252, 276, 281, 300, 310, 310, 364, 439, 441, 442, 461, 482, 488, 503, 576, 578, 592, 596]}, "(0, 0, ζ)": {"ζ = 0": [0, 0, 0, 45, 48, 72, 103, 115, 145, 146, 154, 163, 164, 187, 189, 203, 204, 212, 214, 216, 231, 236, 237, 248, 249, 275, 278, 302, 304, 318, 349, 439, 440, 444, 447, 453, 481, 526, 573, 580, 597, 624], "ζ = 1/4*": [38, 48, 50, 58, 68, 76, 96, 113, 120, 147, 148, 155, 174, 184, 193, 194, 207, 212, 219, 222, 226, 226, 245, 253, 266, 275, 281, 290, 298, 314, 359, 422, 442, 444, 447, 448, 491, 518, 578, 581, 603, 621], "ζ = 1/2": [59, 59, 74, 74, 77, 77, 100, 100, 122, 122, 157, 157, 169, 169, 197, 197, 207, 207, 214, 214, 234, 234, 256, 256, 271, 271, 287, 287, 297, 297, 387, 387, 443, 443, 447, 447, 504, 504, 583, 583, 614, 614]}}, "density_of_states": {"bin_width_cm-1": 40, "percent_of_modes": [1, 7, 11, 10, 12, 14, 8, 7, 4, 1, 6, 4, 6, 2, 5, 3, 0, 0]}, "mean_frequency_cm-1": 272, "mean_frequency_by_element_cm-1": {"Ca": 227, "Ti": 324, "F": 271}, "debye_temperature_of_the_mean_frequency_K": 522, "widest_gap_cm-1": 0, "zero_point_energy_meV_per_atom": 50.6, "vibrational_free_energy_meV_per_atom": {"50 K": 50, "100 K": 48, "200 K": 35, "298 K": 13, "600 K": -93, "1000 K": -290}, "vibrational_entropy_J_per_K_mol_atoms": {"50 K": 2.1, "100 K": 7.3, "200 K": 17.3, "298 K": 25.2, "600 K": 41.0, "1000 K": 53.4}, "isochoric_heat_capacity_J_per_K_mol_atoms": {"50 K": 4.4, "100 K": 10.8, "200 K": 18.0, "298 K": 21.1, "600 K": 23.8, "1000 K": 24.5}, "isochoric_specific_heat_at_298_K_J_per_g_K": 0.806, "mean_on_site_force_constant_N_per_m": {"Ca": 140, "Ti": 377, "F": 114}, "rms_displacement_along_one_axis_at_298_K_Å": {"Ca": 0.088, "Ti": 0.079, "F": 0.145}, "rms_displacement_along_one_axis_at_0_K_Å": {"Ca": 0.048, "Ti": 0.041, "F": 0.072}, "rms_displacement_by_axis_at_298_K_Å": {"Ca": {"a": 0.084, "b": 0.088, "c": 0.094}, "Ti": {"a": 0.079, "b": 0.081, "c": 0.077}, "F": {"a": 0.148, "b": 0.137, "c": 0.151}}}, "structure": {"cell": {"a": 9.088, "b": 6.613, "c": 7.679, "beta": 114.88}, "sites": [["Ca", "4e", 0, 0.4579, 0.25], ["Ti", "4a", 0, 0, 0], ["F", "4e", 0, 0.0966, 0.25], ["F", "8f", 0.0115, 0.3013, 0.9688], ["F", "8f", 0.2295, 0.021, 0.6191]], "relaxed_in": "r²SCAN+U (U = 1.4 eV on Ti)", "starting_structure": "a measured one from the Crystallography Open Database"}, "ground_state": {"method": "r²SCAN+U", "program": "dft", "energy_above_hull_meV_per_atom": 0, "magnetic_order": "ferromagnetic", "kind_of_order_is_decided_in_this_method": false}, "notes_on_the_results": {"notes": ["The zone's boundary is listed only where a wave doubles the cell. The softest mode there has 100% of its kinetic energy on F. F moves furthest.", "The spectrum has no gap wider than 6 cm⁻¹.", "The forces are those of its calculated ferromagnetic order at 0 K.", "The remaining notes are on the crystal's structure and ground state.", "The magnetic order is undecided, since the lowest states are too close to rank with confidence."]}, "run_times": {"this_property": ["r²SCAN+U single point, 108 runs (spin-polarised): from 21 s (14 atoms, 128 k-points) to 3.9 min (28 atoms, 64 k-points) on 16 vCPUs, summing to 94 min.", "PBEsol+U single point, 4 runs (14 atoms, spin-polarised): from 9 s (30 k-points, light settings) to 12 s (48 k-points) on 4 vCPUs (AMD EPYC), summing to 40 s.", "PBEsol+U single point (14 atoms, 192 k-points, spin-polarised): 13 s on 16 vCPUs (AMD EPYC).", "PBEsol+U search for the lowest filling of the orbitals, 2 runs (14 atoms, 15 k-points, spin-polarised, light settings): 7 to 36 s each on 4 vCPUs (AMD EPYC).", "PBEsol+U relaxation (14 atoms, 48 k-points, spin-polarised, 5 steps): 10 s on 16 vCPUs (AMD EPYC).", "PBEsol+U single point with band energies, 2 runs (14 atoms, 192 k-points, spin-polarised): 12 s (bands at 5 k-points) and 16 s (bands at 107 k-points) on 16 vCPUs (AMD EPYC).", "PBEsol+U DFPT permittivity and Born charges with their ground state (14 atoms, 48 k-points, spin-polarised): 69 s on 16 vCPUs (AMD EPYC).", "phonopy, phonon spectrum and thermal properties from given force constants (14 atoms): 4 s on 4 vCPUs (AMD EPYC).", "phonopy, phonon density of states from given force constants (14 atoms): 3 s on 4 vCPUs (AMD EPYC).", "phonopy, phonon dispersion from given force constants (14 atoms): 2 s on 4 vCPUs (AMD EPYC).", "Together these used 26 vCPU-hours."]}}